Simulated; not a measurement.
{"formula": "Pd2HfIn", "space_group": "Fm-3m", "property": "relaxed structure and ground state", "method": {"name": "rVV10", "program": "VASP 6.6.1", "in_general": "The crystal is relaxed with density functional theory in VASP, a plane-wave PAW code, using rVV10, a nonlocal van der Waals functional, with spin. DFT starts from a learned potential's guess (PET-MAD or PET-OMat) where that lies near the starting structure, and from the starting structure too where the guess goes far. A few collinear magnetic orders are tried wherever a moment survives, and the relaxation keeps the starting symmetry unless such an order lowers it. All this is at 0 K, for perfectly ordered crystals, without zero-point energy, spin–orbit coupling or a Hubbard U. VASP gives the energies, forces and stresses, and our own optimiser moves the atoms and the cell, with the stress corrected for the finite cutoff."}, "structure": {"cell": {"a": 6.637}, "sites": [["Pd", "8c", 0.25, 0.25, 0.25], ["Hf", "4a", 0, 0, 0], ["In", "4b", 0.5, 0.5, 0.5]], "relaxed_in": "rVV10", "starting_structure": "a calculated one from the Materials Cloud three-dimensional crystals database, as copied in the data set Massive Atomic Diversity", "before_relaxation": {"space_group": "Fm-3m", "cell": {"a": 6.502}, "sites": [["Pd", "8c", 0.25, 0.25, 0.25], ["Hf", "4a", 0, 0, 0], ["In", "4b", 0.5, 0.5, 0.5]]}}, "values": {"volume_Å3_per_atom": 18.28, "density_g_per_cm3": 11.5, "formation_energy_eV_per_atom": -0.641, "band_gap_eV": 0.0, "magnetic_order": "none"}, "notes_on_the_results": {"notes": ["Relaxed Pd₂HfIn: space group Fm-3m, 4 atoms in the primitive cell, 18.28 Å³ per atom, 11.50 g/cm³", "Neighbours: Pd has 4 Hf at 2.87 Å, 4 In at 2.87 Å and 6 Pd at 3.32 Å. Hf has 8 Pd at 2.87 Å and 6 In at 3.32 Å. In has 8 Pd at 2.87 Å and 6 Hf at 3.32 Å.", "Formation energy: −0.641 eV per atom, from fcc Pd (space group Fm-3m, ferromagnetic in rVV10, unlike the real metal), hcp Hf (space group P6_3/mmc) and fcc In (space group Fm-3m, not its usual form).", "Magnetism: no moments. No lower state came from starting with parallel spins.", "Band gap (rVV10): none, so it is a metal. The density of states at the Fermi level, averaged over about 0.1 eV, is 0.61 per eV per atom."]}, "run_times": {"this_calculation": ["VASP, rVV10 single point, 3 runs (4 atoms, light settings): from 25 s (4×4×4 k-mesh, spin-polarised) to 93 s (7×7×7 k-mesh) on 16 vCPUs (Intel Xeon), summing to 2.7 min.", "The learned potential PET-OMat, finite-difference Hessian to precondition DFT's relaxation, 2 runs (4 atoms): 8 to 9 s each on 4 vCPUs (AMD EPYC).", "VASP, rVV10 relaxation, 2 runs (4 atoms, 3 steps): 81 s (7×7×7 k-mesh) and 2.1 min (12×12×12 k-mesh) on 16 vCPUs (Intel Xeon).", "VASP, rVV10 single point with band energies (4 atoms, 9×9×9 k-mesh, bands at 68 k-points): 61 s on 16 vCPUs (Intel Xeon).", "Together these used 1.9 vCPU-hours."]}}